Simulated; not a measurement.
{"series": "the reactions of one O vacancy (at O63, a vacancy of O) in a stack of amorphous HfO₂ on amorphous Al₂O₃, by the reagent", "what_changes": "the reagent", "about": "These values are gathered from the members' own records, and the series may have further members that aren't given here. A pair of members is compared in the methods that have both. The methods disagree on it if two put it in opposite orders, each by more than any stated margin, and it's otherwise too close to tell if one is within that margin. Signs are counted likewise. A percentage is null where the mean size is within the margin. Agreement between methods doesn't show that they're right.", "quantities": [{"quantity": "the barrier from the start, in eV", "methods_and_checks": [{"for": ["H that leaves", "a proton that strips its H"], "about": "Plane-wave PAW DFT, with waves that fade out about a cutoff of 510 eV and end at 561, the one k-point (¼, ¼, ¼) and 0.01 eV of Gaussian smearing. A learned potential proposed each route, and r²SCAN and HSE06 each relaxed its ends and its elastic band, unless a member's note says otherwise. The other hybrids are single points on HSE06's path, and the other functionals on r²SCAN's. Each member has its own lowest route, so the partner atoms can differ, as well as what the series changes. A route has a start and an end. Each is this route's own local minimum, with the reactants or the products side by side, and their lowest form can lie well under it. Against 10 measured activation energies of H₂'s reaction with dangling bonds and of the H's loss, with zero-point terms, HSE06 was 0.35 eV off on average (16% of their size). That missed our marks, but beat predicting no change between like cases. The others' mean misses were: HISS 0.36 eV (17%), r²SCAN 0.39 eV (18%). At the Si and Ge of a channel, its barriers counted from H₂ in the gas were on average 0.33 eV too low (21%), and its energies to free an H atom 0.48 eV too high (18%). Some of the measured barriers count from H₂ dissolved in the oxide, which could move that first error by 0.1 eV (6%) either way. Those are all in Si, SiGe, SiC or SiO₂, and no other material's, passivant's or step's energy was checked."}, {"for": ["H₂"], "about": "Plane-wave PAW DFT, with waves that fade out about a cutoff of 510 eV and end at 561, the one k-point (¼, ¼, ¼) and 0.01 eV of Gaussian smearing. A learned potential proposed each route, and r²SCAN and HSE06 each relaxed its ends and its elastic band, unless a member's note says otherwise. The other hybrids are single points on HSE06's path, and the other functionals on r²SCAN's. Each member has its own lowest route, so the partner atoms can differ, as well as what the series changes. A route has a start and an end. Each is this route's own local minimum, with the reactants or the products side by side, and their lowest form can lie well under it. A site alone was relaxed once from the clean stack's structure, with no search for lower forms. Against 10 measured activation energies of H₂'s reaction with dangling bonds and of the H's loss, with zero-point terms, HSE06 was 0.35 eV off on average (16% of their size). That missed our marks, but beat predicting no change between like cases. The others' mean misses were: HISS 0.36 eV (17%), r²SCAN 0.39 eV (18%). At the Si and Ge of a channel, its barriers counted from H₂ in the gas were on average 0.33 eV too low (21%), and its energies to free an H atom 0.48 eV too high (18%). Some of the measured barriers count from H₂ dissolved in the oxide, which could move that first error by 0.1 eV (6%) either way. Those are all in Si, SiGe, SiC or SiO₂, and no other material's, passivant's or step's energy was checked."}], "members": [{"member": "H that leaves", "note": "The step is H in the O vacancy → the vacancy + H on a nearby anion, in a cell of charge +1. In r²SCAN the end lies under 0.03 eV below the top, and so is hardly a minimum. In r²SCAN another route's end, with the products placed otherwise, lies 0.61 eV under this one's, so the barrier from there is that much higher.", "HSE06": 2.83, "HISS": 3.13, "r²SCAN": 2.92}, {"member": "H₂", "note": "The step is the O vacancy + H₂ → 2 H on its cations. In HSE06 and r²SCAN an atom over 5 Å away moves by over 0.4 Å between the ends, so the energies may include a change in the stack itself.", "HSE06": 0.4, "HISS": 0.32, "r²SCAN": 0.52, "r²SCAN+rVV10": 0.53, "RPBE": 0.79}, {"member": "a proton that strips its H", "note": "The step is H in the O vacancy + H on a nearby anion → the vacancy + H₂, in a cell of charge +2. In HSE06 O183 has left its own site at the end, and lies 1.0 Å from the vacancy's. So the vacancy has moved, and the energies that use the end include that move.", "HSE06": 1.26, "HISS": 1.25, "r²SCAN": 1.18}], "agreement": {"margin": 0.05, "all methods": {"on_each_member's_sign": {"agree": 3, "disagree": 0}, "on_each_pair's_order": {"agree": 3, "disagree": 0}}, "HISS against HSE06": {"on_each_member's_sign": {"agree": 3, "disagree": 0}, "on_each_pair's_order": {"agree": 3, "disagree": 0}, "mean_difference": 0.07, "mean_absolute_difference_as_percent_of_the_mean_size": 8.7, "mean_absolute_difference_in_changes_between_members_as_percent_of_their_mean_size": 15.6}, "r²SCAN against HSE06": {"on_each_member's_sign": {"agree": 3, "disagree": 0}, "on_each_pair's_order": {"agree": 3, "disagree": 0}, "mean_difference": 0.0433, "mean_absolute_difference_as_percent_of_the_mean_size": 6.5, "mean_absolute_difference_in_changes_between_members_as_percent_of_their_mean_size": 8.2}}}, {"quantity": "the reverse barrier, in eV", "methods_and_checks": [{"for": ["H that leaves", "a proton that strips its H"], "about": "Plane-wave PAW DFT, with waves that fade out about a cutoff of 510 eV and end at 561, the one k-point (¼, ¼, ¼) and 0.01 eV of Gaussian smearing. A learned potential proposed each route, and r²SCAN and HSE06 each relaxed its ends and its elastic band, unless a member's note says otherwise. The other hybrids are single points on HSE06's path, and the other functionals on r²SCAN's. Each member has its own lowest route, so the partner atoms can differ, as well as what the series changes. A route has a start and an end. Each is this route's own local minimum, with the reactants or the products side by side, and their lowest form can lie well under it. Against 10 measured activation energies of H₂'s reaction with dangling bonds and of the H's loss, with zero-point terms, HSE06 was 0.35 eV off on average (16% of their size). That missed our marks, but beat predicting no change between like cases. The others' mean misses were: HISS 0.36 eV (17%), r²SCAN 0.39 eV (18%). At the Si and Ge of a channel, its barriers counted from H₂ in the gas were on average 0.33 eV too low (21%), and its energies to free an H atom 0.48 eV too high (18%). Some of the measured barriers count from H₂ dissolved in the oxide, which could move that first error by 0.1 eV (6%) either way. Those are all in Si, SiGe, SiC or SiO₂, and no other material's, passivant's or step's energy was checked."}, {"for": ["H₂"], "about": "Plane-wave PAW DFT, with waves that fade out about a cutoff of 510 eV and end at 561, the one k-point (¼, ¼, ¼) and 0.01 eV of Gaussian smearing. A learned potential proposed each route, and r²SCAN and HSE06 each relaxed its ends and its elastic band, unless a member's note says otherwise. The other hybrids are single points on HSE06's path, and the other functionals on r²SCAN's. Each member has its own lowest route, so the partner atoms can differ, as well as what the series changes. A route has a start and an end. Each is this route's own local minimum, with the reactants or the products side by side, and their lowest form can lie well under it. A site alone was relaxed once from the clean stack's structure, with no search for lower forms. Against 10 measured activation energies of H₂'s reaction with dangling bonds and of the H's loss, with zero-point terms, HSE06 was 0.35 eV off on average (16% of their size). That missed our marks, but beat predicting no change between like cases. The others' mean misses were: HISS 0.36 eV (17%), r²SCAN 0.39 eV (18%). At the Si and Ge of a channel, its barriers counted from H₂ in the gas were on average 0.33 eV too low (21%), and its energies to free an H atom 0.48 eV too high (18%). Some of the measured barriers count from H₂ dissolved in the oxide, which could move that first error by 0.1 eV (6%) either way. Those are all in Si, SiGe, SiC or SiO₂, and no other material's, passivant's or step's energy was checked."}], "members": [{"member": "H that leaves", "note": "The step is H in the O vacancy → the vacancy + H on a nearby anion, in a cell of charge +1. In r²SCAN the end lies under 0.03 eV below the top, and so is hardly a minimum. In r²SCAN another route's end, with the products placed otherwise, lies 0.61 eV under this one's, so the barrier from there is that much higher.", "HSE06": 0.11, "HISS": 0.14, "r²SCAN": 0.04}, {"member": "H₂", "note": "The step is the O vacancy + H₂ → 2 H on its cations. In HSE06 and r²SCAN an atom over 5 Å away moves by over 0.4 Å between the ends, so the energies may include a change in the stack itself.", "HSE06": 3.49, "HISS": 3.66, "r²SCAN": 3.68, "r²SCAN+rVV10": 3.63, "RPBE": 3.78}, {"member": "a proton that strips its H", "note": "The step is H in the O vacancy + H on a nearby anion → the vacancy + H₂, in a cell of charge +2. In HSE06 O183 has left its own site at the end, and lies 1.0 Å from the vacancy's. So the vacancy has moved, and the energies that use the end include that move.", "HSE06": 0.31, "HISS": 0.35, "r²SCAN": 0.3}], "agreement": {"margin": 0.05, "all methods": {"on_each_member's_sign": {"agree": 2, "disagree": 0, "too_close_to_tell": 1}, "on_each_pair's_order": {"agree": 3, "disagree": 0}}, "HISS against HSE06": {"on_each_member's_sign": {"agree": 3, "disagree": 0}, "on_each_pair's_order": {"agree": 3, "disagree": 0}, "mean_difference": 0.08, "mean_absolute_difference_as_percent_of_the_mean_size": 6.1, "mean_absolute_difference_in_changes_between_members_as_percent_of_their_mean_size": 4.1}, "r²SCAN against HSE06": {"on_each_member's_sign": {"agree": 2, "disagree": 0, "too_close_to_tell": 1}, "on_each_pair's_order": {"agree": 3, "disagree": 0}, "mean_difference": 0.0367, "mean_absolute_difference_as_percent_of_the_mean_size": 6.9, "mean_absolute_difference_in_changes_between_members_as_percent_of_their_mean_size": 7.7}}}, {"quantity": "the reaction energy, in eV", "methods_and_checks": [{"for": ["H that leaves", "a proton that strips its H"], "about": "Plane-wave PAW DFT, with waves that fade out about a cutoff of 510 eV and end at 561, the one k-point (¼, ¼, ¼) and 0.01 eV of Gaussian smearing. A learned potential proposed each route, and r²SCAN and HSE06 each relaxed its ends and its elastic band, unless a member's note says otherwise. The other hybrids are single points on HSE06's path, and the other functionals on r²SCAN's. Each member has its own lowest route, so the partner atoms can differ, as well as what the series changes. A route has a start and an end. Each is this route's own local minimum, with the reactants or the products side by side, and their lowest form can lie well under it. Against 10 measured activation energies of H₂'s reaction with dangling bonds and of the H's loss, with zero-point terms, HSE06 was 0.35 eV off on average (16% of their size). That missed our marks, but beat predicting no change between like cases. The others' mean misses were: HISS 0.36 eV (17%), r²SCAN 0.39 eV (18%). At the Si and Ge of a channel, its barriers counted from H₂ in the gas were on average 0.33 eV too low (21%), and its energies to free an H atom 0.48 eV too high (18%). Some of the measured barriers count from H₂ dissolved in the oxide, which could move that first error by 0.1 eV (6%) either way. Those are all in Si, SiGe, SiC or SiO₂, and no other material's, passivant's or step's energy was checked."}, {"for": ["H₂"], "about": "Plane-wave PAW DFT, with waves that fade out about a cutoff of 510 eV and end at 561, the one k-point (¼, ¼, ¼) and 0.01 eV of Gaussian smearing. A learned potential proposed each route, and r²SCAN and HSE06 each relaxed its ends and its elastic band, unless a member's note says otherwise. The other hybrids are single points on HSE06's path, and the other functionals on r²SCAN's. Each member has its own lowest route, so the partner atoms can differ, as well as what the series changes. A route has a start and an end. Each is this route's own local minimum, with the reactants or the products side by side, and their lowest form can lie well under it. A site alone was relaxed once from the clean stack's structure, with no search for lower forms. Against 10 measured activation energies of H₂'s reaction with dangling bonds and of the H's loss, with zero-point terms, HSE06 was 0.35 eV off on average (16% of their size). That missed our marks, but beat predicting no change between like cases. The others' mean misses were: HISS 0.36 eV (17%), r²SCAN 0.39 eV (18%). At the Si and Ge of a channel, its barriers counted from H₂ in the gas were on average 0.33 eV too low (21%), and its energies to free an H atom 0.48 eV too high (18%). Some of the measured barriers count from H₂ dissolved in the oxide, which could move that first error by 0.1 eV (6%) either way. Those are all in Si, SiGe, SiC or SiO₂, and no other material's, passivant's or step's energy was checked."}], "members": [{"member": "H that leaves", "note": "The step is H in the O vacancy → the vacancy + H on a nearby anion, in a cell of charge +1. In r²SCAN the end lies under 0.03 eV below the top, and so is hardly a minimum. In r²SCAN another route's end, with the products placed otherwise, lies 0.61 eV under this one's, so the barrier from there is that much higher.", "HSE06": 2.72, "HISS": 2.99, "r²SCAN": 2.88}, {"member": "H₂", "note": "The step is the O vacancy + H₂ → 2 H on its cations. In HSE06 and r²SCAN an atom over 5 Å away moves by over 0.4 Å between the ends, so the energies may include a change in the stack itself.", "HSE06": -3.09, "HISS": -3.35, "r²SCAN": -3.16, "r²SCAN+rVV10": -3.11, "RPBE": -3.0}, {"member": "a proton that strips its H", "note": "The step is H in the O vacancy + H on a nearby anion → the vacancy + H₂, in a cell of charge +2. In HSE06 O183 has left its own site at the end, and lies 1.0 Å from the vacancy's. So the vacancy has moved, and the energies that use the end include that move.", "HSE06": 0.95, "HISS": 0.9, "r²SCAN": 0.88}], "agreement": {"margin": 0.05, "all methods": {"on_each_member's_sign": {"agree": 3, "disagree": 0}, "on_each_pair's_order": {"agree": 3, "disagree": 0}}, "HISS against HSE06": {"on_each_member's_sign": {"agree": 3, "disagree": 0}, "on_each_pair's_order": {"agree": 3, "disagree": 0}, "mean_difference": -0.0133, "mean_absolute_difference_as_percent_of_the_mean_size": 8.6, "mean_absolute_difference_in_changes_between_members_as_percent_of_their_mean_size": 9.1}, "r²SCAN against HSE06": {"on_each_member's_sign": {"agree": 3, "disagree": 0}, "on_each_pair's_order": {"agree": 3, "disagree": 0}, "mean_difference": 0.00667, "mean_absolute_difference_as_percent_of_the_mean_size": 4.4, "mean_absolute_difference_in_changes_between_members_as_percent_of_their_mean_size": 4.0}}}]}